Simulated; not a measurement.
{"formula": "Ti2Ga", "space_group": "P6_3/mmc", "property": "relaxed structure and ground state", "method": {"name": "revPBE", "program": "dft", "in_general": "The crystal is relaxed with density functional theory in a plane-wave PAW code, using revPBE, a GGA functional, with spin. DFT starts from a learned potential's guess (PET-MAD or PET-OMat) where that lies near the starting structure, and from the starting structure too where the guess goes far. A few collinear magnetic orders are tried wherever a moment survives, and the relaxation keeps the starting symmetry unless such an order lowers it. All this is at 0 K, for perfectly ordered crystals, without zero-point energy, spin–orbit coupling, a Hubbard U or long-range dispersion forces."}, "values": {"volume_Å3_per_atom": 16.53, "density_g_per_cm3": 5.54, "formation_energy_eV_per_atom": -0.387, "band_gap_eV": 0.0, "magnetic_order": "none"}, "structure": {"cell": {"a": 4.558, "c": 5.514}, "sites": [["Ti", "2a", 0, 0, 0], ["Ti", "2c", "1/3", "2/3", 0.25], ["Ga", "2d", "1/3", "2/3", 0.75]], "relaxed_in": "revPBE", "starting_structure": "a measured one from the Crystallography Open Database", "before_relaxation": {"space_group": "P6_3/mmc", "cell": {"a": 4.51, "c": 5.5}, "sites": [["Ti", "2a", 0, 0, 0], ["Ti", "2c", "1/3", "2/3", 0.25], ["Ga", "2d", "1/3", "2/3", 0.75]]}}, "measured": ["Measured at an unlisted temperature: a = 4.510 Å and c = 5.500 Å (Poroshkovaya Metallurgiya, page 90, 1983; COD 1522382). The relaxed volume is 2.4% larger."], "notes_on_the_results": {"notes": ["Relaxed Ti₂Ga: space group P6_3/mmc, 6 atoms in the primitive cell, 16.53 Å³ per atom, 5.54 g/cm³", "Neighbours: Ti1 has 8 Ti (2 at 2.76 and 6 at 2.97 Å) and 6 Ga at 2.97 Å. Ti2 has 5 Ga (3 at 2.63 and 2 at 2.76 Å) and 6 Ti at 2.97 Å. Ga has 11 Ti (3 at 2.63, 2 at 2.76 and 6 at 2.97 Å). The shortest Ga–Ga distance is 3.81 Å.", "Formation energy: −0.387 eV per atom, from hcp Ti (space group P6_3/mmc) and α-Ga (space group Cmce).", "Magnetism: no moments. No lower state came from starting with parallel or opposed spins.", "Band gap (revPBE): none, so it is a metal. The density of states at the Fermi level, averaged over about 0.1 eV, is 1.30 per eV per atom."]}, "run_times": {"this_calculation": ["revPBE single point, 17 runs: from 4 s (6 atoms, 448 k-points, spin-polarised, light settings) to 58 s (12 atoms, 256 k-points, spin-polarised, light settings) on 4 vCPUs (AMD EPYC), summing to 3.8 min.", "revPBE relaxation (6 atoms, 448 k-points, 5 steps): 8 s on 4 vCPUs (AMD EPYC).", "revPBE single point with band energies (6 atoms, 567 k-points, bands at 201 k-points): 18 s on 4 vCPUs (AMD EPYC).", "Together these used 17 vCPU-minutes."]}}